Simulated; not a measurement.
{"formula": "NbRhGa", "space_group": "P-62m", "property": "optical response and colour of a metal", "method": {"name": "r²SCAN", "program": "dft", "known_error": "In our tests on 21 metals, its reflectance near 633 nm missed the measured one by 4 percentage points in the median, but by 19 to 28 in copper, TiN and AuAl₂, and in an earlier test by 38 in VN."}, "notes": ["The spectrum is that of independent particles, without local fields or spin–orbit coupling. The free electrons' damping isn't calculated, but taken as 0.1 eV. The transitions between bands are smeared by 0.1 eV, and their lifetimes, which would smooth peaks and dips, are left out.", "A reflectance is a flat surface's at normal incidence, and the colour is that of its mirror reflection in daylight. They and ε are means over polarisations. The film is free-standing and has that mean ε, and the sunlight is AM1.5G. The sphere is far smaller than the wavelength, and a value for a range is a mean over photon energy.", "The lowest plasmon is taken as the first energy at which ε₁ rises through zero with an ε₂ under 2, or under 5 if that zero is sharp. The strongest peak of energy loss can lie far higher. Over 8 eV ε₁ often grazes zero, so the plasmon can be many eV wide, and another zero could have counted. Its energy hasn't been tested against measurement."], "caution": "The crystal's structure or ground state is in some doubt; see the notes after the results.", "values": {"unscreened_plasma_energy_of_free_electrons_eV": 3.38, "least_unscreened_plasma_energy_over_polarisations_eV": 2.52, "polarisation_of_plasmon_and_onset": "along c", "lowest_plasmon_eV": 14.36, "interband_onset_eV": null, "reflectance_percent": {"450 nm": 53, "550 nm": 58, "633 nm": 58, "650 nm": 58}, "permittivity_at_633_nm": {"ε1": 10, "ε2": 33}, "interband_ε2": {"0.5 eV": 34, "0.75 eV": 25, "1 eV": 27, "1.25 eV": 32, "1.5 eV": 32, "2 eV": 33, "3 eV": 18, "5 eV": 14}, "colour_CIELAB": {"L*": 81, "a*": -2, "b*": 4, "C*": 4}, "sunlight_absorbed_by_an_opaque_piece_percent": 43, "daylight_through_a_10_nm_film_percent": 14, "width_of_hyperbolic_range_eV": 0.0, "absorption_of_a_small_sphere_in_water_um2_per_um3": {"400 to 700 nm": 10, "700 to 1350 nm": 3.0}, "mean_interband_ε2_from_800_to_2500_nm": 30}, "structure": {"cell": {"a": 7.419, "c": 2.882}, "sites": [["Nb", "3f", 0.3656, 0, 0], ["Rh", "1a", 0, 0, 0], ["Rh", "2d", "1/3", "2/3", 0.5], ["Ga", "3g", 0.7031, 0, 0.5]], "relaxed_in": "r²SCAN", "starting_structure": "a calculated one from the Alexandria database"}, "ground_state": {"method": "r²SCAN", "program": "dft", "energy_above_hull_meV_per_atom": 26, "magnetic_order": "none"}, "notes_on_the_results": {"notes": ["The free electrons' plasma energy is 3.38 eV (2.5 across c and 4.6 along c). The plasmon is given for light polarised along c, where the crystal conducts best. That polarisation's ε₁ first rises through zero at 0.78 eV, but with an ε₂ of 26 that is too damped to count as a plasmon. The lowest zero that is sharp, or has little loss, is the plasmon at 14.36 eV.", "Up to 8 eV, the mean ε₂ of the transitions between bands has local peaks of 35 at 0.5 eV and 34 at 1.7 eV. For light polarised along c, the ε₂ of the transitions between bands is already over 1 at 0.3 eV, the lowest energy that is looked at, so no onset is given. A clear window, in which it stays under 1 just above the plasmon, is looked for only where the plasmon lies under 5 eV.", "At 633 nm, depending on the polarisation, it reflects 57% across c and 60% along c, a contrast of 3 points.", "The absorption of a small sphere of it in water has no strong, clear peak between 0.5 and 5 eV, but rises to 36 μm² per μm³ by 5 eV. The sphere's plasmon needs ε₁ near −3.5 and a small ε₂.", "From 3.85 eV to 4.58 eV, ε₁ is negative for one polarisation and positive for another, and that is the widest of several such stretches. But to count as hyperbolic it has to be larger in size than ε₂ in both, and no such range is 0.05 eV wide. Within that stretch it comes nearest at 4.48 eV, where ε is 1.1 + 17i across c and −3.8 + 19i along c.", "The remaining notes are on the crystal's structure and ground state.", "The crystal lies 26 meV per atom above another structure of this formula, one from OQMD in space group P6_3/mmc."]}, "run_times": {"this_property": ["r²SCAN single point with independent-particle optics (9 atoms, 540 k-points, 140 bands, k·p interpolation between the k-points): 1.7 min on 4 vCPUs (Intel Xeon)."]}}